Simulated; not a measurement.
{"series": "Ions by the loss of Me from AlMe₃₋ₙIₙ, in the gas", "what_changes": "the number of Me ligands that I replaces, n", "about": "These values are gathered from the members' own records, and the series may have further members that aren't given here. A pair of members is compared in the methods that have both. The methods disagree on it if two put it in opposite orders, each by more than any stated margin, and it's otherwise too close to tell if one is within that margin. Signs are counted likewise. A percentage is null where the mean size is within the margin. Agreement between methods doesn't show that they're right.", "quantities": [{"quantity": "the threshold at 0 K of dissociative attachment, with the electron on what is lost, in eV", "methods_and_checks": ["A threshold is the least energy that an electron has to bring for the parts at rest, with no barrier or resonance calculated, and a negative one means that the step gives out energy. Single points in PySCF, in a triple-zeta basis with diffuse functions (quadruple zeta for CCSD(T)), on ωB97X-D3(BJ) structures, with a shared spin–orbit shift and, unless the value is vertical, zero-point energy. A member may never have been made. Each ion has the lowest form that any start reached. Other isomers weren't searched for, and may lie lower. Thresholds of attachment aren't checked against measurements."], "members": [{"member": "e⁻ + AlMe3 → AlMe2 + CH3⁻", "ωB97M-V": 3.58, "PBE0-D3(BJ)": 3.45, "r²SCAN-D4": 3.38, "B2GP-PLYP-D3(BJ)": 3.49, "CCSD(T)": 3.49}, {"member": "e⁻ + AlMe2I → AlMeI + CH3⁻", "ωB97M-V": 3.52, "PBE0-D3(BJ)": 3.41, "r²SCAN-D4": 3.33, "B2GP-PLYP-D3(BJ)": 3.44, "CCSD(T)": 3.43}, {"member": "e⁻ + AlMeI2 → AlI2 + CH3⁻", "ωB97M-V": 3.44, "PBE0-D3(BJ)": 3.34, "r²SCAN-D4": 3.25, "B2GP-PLYP-D3(BJ)": 3.36, "CCSD(T)": 3.36}], "agreement": {"margin": 0.05, "all methods": {"on_each_member's_sign": {"agree": 3, "disagree": 0}, "on_each_pair's_order": {"agree": 2, "disagree": 0, "too_close_to_tell": 1}}, "PBE0-D3(BJ) against ωB97M-V": {"on_each_member's_sign": {"agree": 3, "disagree": 0}, "on_each_pair's_order": {"agree": 2, "disagree": 0, "too_close_to_tell": 1}, "mean_difference": -0.113, "mean_absolute_difference_as_percent_of_the_mean_size": 3.2, "mean_absolute_difference_in_changes_between_members_as_percent_of_their_mean_size": 21.4}, "r²SCAN-D4 against ωB97M-V": {"on_each_member's_sign": {"agree": 3, "disagree": 0}, "on_each_pair's_order": {"agree": 2, "disagree": 0, "too_close_to_tell": 1}, "mean_difference": -0.193, "mean_absolute_difference_as_percent_of_the_mean_size": 5.5, "mean_absolute_difference_in_changes_between_members_as_percent_of_their_mean_size": 7.1}, "B2GP-PLYP-D3(BJ) against ωB97M-V": {"on_each_member's_sign": {"agree": 3, "disagree": 0}, "on_each_pair's_order": {"agree": 2, "disagree": 0, "too_close_to_tell": 1}, "mean_difference": -0.0833, "mean_absolute_difference_as_percent_of_the_mean_size": 2.4, "mean_absolute_difference_in_changes_between_members_as_percent_of_their_mean_size": 7.1}, "CCSD(T) against ωB97M-V": {"on_each_member's_sign": {"agree": 3, "disagree": 0}, "on_each_pair's_order": {"agree": 3, "disagree": 0}, "mean_difference": -0.0867, "mean_absolute_difference_as_percent_of_the_mean_size": 2.5, "mean_absolute_difference_in_changes_between_members_as_percent_of_their_mean_size": 7.1}}}, {"quantity": "the threshold at 0 K of dissociative ionisation, in eV", "methods_and_checks": ["A threshold is the least energy that an electron has to bring for the parts at rest, with no barrier or resonance calculated, and a negative one means that the step gives out energy. Single points in PySCF, in a triple-zeta basis with diffuse functions (quadruple zeta for CCSD(T)), on ωB97X-D3(BJ) structures, with a shared spin–orbit shift and, unless the value is vertical, zero-point energy. A member may never have been made. Each ion has the lowest form that any start reached. Other isomers weren't searched for, and may lie lower. The check that follows covers only the members that are marked as within it. On 16 measured thresholds of dissociative ionisation (of halomethanes, three hydrides and three carbonyls), ωB97M-V is off by a mean of 0.25 eV (2.1%), which passes the limit of 3% that was set beforehand, as do its trends."], "members": [{"member": "e⁻ + AlMe3 → AlMe2⁺ + CH3 + 2 e⁻", "ωB97M-V": 9.62, "PBE0-D3(BJ)": 9.58, "r²SCAN-D4": 9.51, "B2GP-PLYP-D3(BJ)": 9.55, "CCSD(T)": 9.71}, {"member": "e⁻ + AlMe2I → AlMeI⁺ + CH3 + 2 e⁻", "ωB97M-V": 10.18, "PBE0-D3(BJ)": 10.11, "r²SCAN-D4": 10.01, "B2GP-PLYP-D3(BJ)": 10.04, "CCSD(T)": 10.18}, {"member": "e⁻ + AlMeI2 → AlI2⁺ + CH3 + 2 e⁻", "ωB97M-V": 10.64, "PBE0-D3(BJ)": 10.54, "r²SCAN-D4": 10.42, "B2GP-PLYP-D3(BJ)": 10.43, "CCSD(T)": 10.56}], "agreement": {"margin": 0.05, "all methods": {"on_each_member's_sign": {"agree": 3, "disagree": 0}, "on_each_pair's_order": {"agree": 3, "disagree": 0}}, "PBE0-D3(BJ) against ωB97M-V": {"on_each_member's_sign": {"agree": 3, "disagree": 0}, "on_each_pair's_order": {"agree": 3, "disagree": 0}, "mean_difference": -0.07, "mean_absolute_difference_as_percent_of_the_mean_size": 0.7, "mean_absolute_difference_in_changes_between_members_as_percent_of_their_mean_size": 5.9}, "r²SCAN-D4 against ωB97M-V": {"on_each_member's_sign": {"agree": 3, "disagree": 0}, "on_each_pair's_order": {"agree": 3, "disagree": 0}, "mean_difference": -0.167, "mean_absolute_difference_as_percent_of_the_mean_size": 1.6, "mean_absolute_difference_in_changes_between_members_as_percent_of_their_mean_size": 10.8}, "B2GP-PLYP-D3(BJ) against ωB97M-V": {"on_each_member's_sign": {"agree": 3, "disagree": 0}, "on_each_pair's_order": {"agree": 3, "disagree": 0}, "mean_difference": -0.14, "mean_absolute_difference_as_percent_of_the_mean_size": 1.4, "mean_absolute_difference_in_changes_between_members_as_percent_of_their_mean_size": 13.7}, "CCSD(T) against ωB97M-V": {"on_each_member's_sign": {"agree": 3, "disagree": 0}, "on_each_pair's_order": {"agree": 3, "disagree": 0}, "mean_difference": 0.00333, "mean_absolute_difference_as_percent_of_the_mean_size": 0.6, "mean_absolute_difference_in_changes_between_members_as_percent_of_their_mean_size": 16.7}}}, {"quantity": "the threshold at 0 K of dissociative attachment, with the electron on what remains, in eV", "methods_and_checks": ["A threshold is the least energy that an electron has to bring for the parts at rest, with no barrier or resonance calculated, and a negative one means that the step gives out energy. Single points in PySCF, in a triple-zeta basis with diffuse functions (quadruple zeta for CCSD(T)), on ωB97X-D3(BJ) structures, with a shared spin–orbit shift and, unless the value is vertical, zero-point energy. A member may never have been made. Each ion has the lowest form that any start reached. Other isomers weren't searched for, and may lie lower. Thresholds of attachment aren't checked against measurements."], "members": [{"member": "e⁻ + AlMe3 → AlMe2⁻ + CH3", "ωB97M-V": 2.7, "PBE0-D3(BJ)": 2.61, "r²SCAN-D4": 2.53, "B2GP-PLYP-D3(BJ)": 2.64, "CCSD(T)": 2.55}, {"member": "e⁻ + AlMe2I → AlMeI⁻ + CH3", "ωB97M-V": 1.71, "PBE0-D3(BJ)": 1.66, "r²SCAN-D4": 1.63, "B2GP-PLYP-D3(BJ)": 1.7, "CCSD(T)": 1.63}, {"member": "e⁻ + AlMeI2 → AlI2⁻ + CH3", "ωB97M-V": 0.73, "PBE0-D3(BJ)": 0.73, "r²SCAN-D4": 0.71, "B2GP-PLYP-D3(BJ)": 0.77, "CCSD(T)": 0.76}], "agreement": {"margin": 0.05, "all methods": {"on_each_member's_sign": {"agree": 3, "disagree": 0}, "on_each_pair's_order": {"agree": 3, "disagree": 0}}, "PBE0-D3(BJ) against ωB97M-V": {"on_each_member's_sign": {"agree": 3, "disagree": 0}, "on_each_pair's_order": {"agree": 3, "disagree": 0}, "mean_difference": -0.0467, "mean_absolute_difference_as_percent_of_the_mean_size": 2.7, "mean_absolute_difference_in_changes_between_members_as_percent_of_their_mean_size": 4.6}, "r²SCAN-D4 against ωB97M-V": {"on_each_member's_sign": {"agree": 3, "disagree": 0}, "on_each_pair's_order": {"agree": 3, "disagree": 0}, "mean_difference": -0.09, "mean_absolute_difference_as_percent_of_the_mean_size": 5.3, "mean_absolute_difference_in_changes_between_members_as_percent_of_their_mean_size": 7.6}, "B2GP-PLYP-D3(BJ) against ωB97M-V": {"on_each_member's_sign": {"agree": 3, "disagree": 0}, "on_each_pair's_order": {"agree": 3, "disagree": 0}, "mean_difference": -0.01, "mean_absolute_difference_as_percent_of_the_mean_size": 2.1, "mean_absolute_difference_in_changes_between_members_as_percent_of_their_mean_size": 5.1}, "CCSD(T) against ωB97M-V": {"on_each_member's_sign": {"agree": 3, "disagree": 0}, "on_each_pair's_order": {"agree": 3, "disagree": 0}, "mean_difference": -0.0667, "mean_absolute_difference_as_percent_of_the_mean_size": 5.1, "mean_absolute_difference_in_changes_between_members_as_percent_of_their_mean_size": 9.1}}}]}